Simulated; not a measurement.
{"defect": "interstitial K", "place": "2.0 Å into the amorphous SiO₂ from interface 2, amorphous InGaZnO₄ over amorphous SiO₂", "stack": "amorphous SiO₂ on amorphous InGaZnO₄", "series": ["an interstitial at one place by the interface (at atom O222) in a stack of amorphous SiO₂ on amorphous InGaZnO₄, by its element"], "model": "The clean cell has 245 atoms and is 11.0 × 11.0 Å in the plane. It repeats 14 Å of amorphous InGaZnO₄ and 12 Å of amorphous SiO₂, with no vacuum. The periodic stack has 14 Å of amorphous InGaZnO₄ and 12 Å of amorphous SiO₂, with two abrupt interfaces and no hydrogen. Both glasses were melted and quenched together, with walls to keep their cations from mixing, on the learned potential NEP89, and then annealed on the learned potential PET-MAD, while a restraint kept the layers from polarising along the normal. This one was chosen from 8 that r²SCAN relaxed, by their energies, gaps, built-in fields and odd coordinations. r²SCAN aged it by keeping whichever of 644 local disturbances lowered it, and relaxed its atoms and its period at a fixed area. The disorder of so small a cell leaves a built-in field of about 0.6 V/nm in the amorphous SiO₂, in r²SCAN. It is one model of many possible local structures.", "method": "Plane-wave PAW DFT in our DFT code, with waves that fade out about a cutoff of 510 eV and end at 561, the one k-point (¼, ¼, ¼) and 0.01 eV of Gaussian smearing. The meta-GGA r²SCAN and the screened hybrid HSE06 each relaxed all the atoms, at a fixed lattice. The learned potential PET-MAD, which knows no charge, relaxed 86 starts near this site and proposed 12 forms. Rough neutral single points, and then the relaxed states' orbitals, suggested which charges could be stable with the Fermi level between about -1.2 and 4.2 eV on HSE06's scale below. No charge past ±4 was tried, nor past ±2 in a cell that differs from the clean one only by an O atom or an added H. r²SCAN relaxed the likeliest forms, and some that were built by rule, with the charge +1 or 0. In each charge that it held, it also relaxed any new form among the lowest two that another learned potential found from those forms and 32 or more distortions. That search had two rounds, whose starts and forms are counted together, repeats included. The second had more and other distortions, and handed up to twice as many forms to r²SCAN. HSE06 relaxed the lowest of them and further starts, with the charge +1 or 0. Each charge's lowest state was then solved again, in every functional, with a free spin and a search for lower electronic states. A charge counts only if it stays at the defect. Its periodic images are removed by this study's own solution of Komsa and Pasquarello's model, with a Gaussian charge and a fitted dipole between layers of calculated permittivity, lined up at the far atoms. As a check, HSE06 relaxed each state again in a cell of twice the area, without that search. A layer's band edges are calculated apart, in the same functional on a k-mesh, and lined up by the potential at its inner atoms. They are the bulk material's, and lack a thin layer's confinement, though a monolayer's are those of the lone sheet. A crystal's have r²SCAN's shift from spin–orbit coupling, which nothing else has, and a glass's lie in the tails of its bands. No energy has vibrations or temperature.", "known_errors": "Against 10 measured levels of dangling bonds at Si and SiC under SiO₂, HSE06 was 0.58 eV off on average (28% of the gap). That failed our check, as it did no better between like cases than predicting no change. On Si its +1/0 levels were on average 0.31 eV too low (28%), and its 0/−1 levels 0.13 eV too high (12%). On SiC those of a C adatom over a second-layer C, which may not be the measured centre, were 2.01 eV too high (62%). Against 46 measured levels of main-group defects in bulk crystals, placed in the middle of such stacks' channels, HSE06 gave a value for 43, and was 0.13 eV off on average (7% of the gap). That missed our marks, but beat predicting no change between like cases. Against 24 measured levels of transition metals placed likewise, HSE06 was 0.18 eV off on average (13% of the gap). That passed our check. Against 9 measured levels in insulators, which are less surely assigned, HSE06 gave a value for 7, and was 0.54 eV off on average (8% of the insulator's calculated gap), mostly too low. That missed our marks, but beat predicting no change between like cases. Against 36 measured valence offsets at insulators, HSE06 was 0.73 eV off on average (36% of their size), mostly too low. That missed our marks, but beat predicting no change between like cases. HSE06's isotropic hyperfine couplings were a median of 22% from 9 measured ones. That missed our marks, but beat predicting no change between like cases. This stack's HSE06 barrier for holes from amorphous InGaZnO₄ into amorphous SiO₂, as a mean over its interfaces, is 0.81 eV (51%) under one laboratory's measurement. A 4×4 k-mesh moved r²SCAN's formation energies of seven defects by up to 0.03 eV (about 1%) in a stack on Si that is 12 Å wide, and a Si vacancy's by 0.18 eV (about 5%) in one of 11 Å. The search for forms had one round unless the method says two, and it can miss a lower one, above all in a glass. After one round, a harder search put some charge over 0.1 eV lower in r²SCAN in 18 of 70 random defects, by 0.55 eV on average (19% of those formation energies) and up to 1.3. After two, a third round did so in 8 of 50 others, by 0.47 eV on average (23% of those formation energies) and up to 1.0. A state with fewer than two unpaired electrons had our DFT code's light search for lower electronic states, and its standard one lowered none of 180 such states. In 139 defects, VASP's r²SCAN levels on the same structures differed by 0.02 eV on average (0.8% of the first layer's HSE06 gap).", "notes": ["None of the other charges that were tried gave HSE06 a deep level in that range. This cell can't show a shallow level.", "The defect may have further levels in its own layer's wider gap, since a charge whose orbital lies in the bands of amorphous InGaZnO₄ can't be kept on it here."], "conventions": "Edges, levels and orbitals count from each functional's own valence edge of amorphous InGaZnO₄, where that layer comes nearest to the defect. A formation energy has the Fermi level there, and exchanges atoms with bcc K. A solid element has its r²SCAN structure, a dense k-mesh, and no spin unless it's Cr, Mn, Fe, Co or Ni. A hybrid's energy for a metal is a doubtful zero, as the program often warned there of an unstable state, and its search lowered Co and Ni by 0.1 to 0.3 eV an atom. Atoms keep their numbers in the clean stack. The near atoms' places count from the defect's centre, with z across the layers. Each is at its periodic image nearest that, so a bond may cross the cell's edge. An IAO charge is an atom's charge in our DFT code's intrinsic atomic orbitals.", "band_edges_eV": {"HSE06": {"amorphous InGaZnO₄": {"valence": 0.0, "conduction": 2.62}, "amorphous SiO₂": {"valence": -1.03, "conduction": 6.45}}, "HISS": {"amorphous InGaZnO₄": {"valence": 0.0, "conduction": 3.55}, "amorphous SiO₂": {"valence": -1.18, "conduction": 7.36}}, "TASK": {"amorphous InGaZnO₄": {"valence": 0.0, "conduction": 2.47}, "amorphous SiO₂": {"valence": -1.24, "conduction": 7.26}}, "r²SCAN": {"amorphous InGaZnO₄": {"valence": 0.0, "conduction": 1.51}, "amorphous SiO₂": {"valence": -1.03, "conduction": 5.33}}}, "lowest held charges as the Fermi level rises through the gap of amorphous InGaZnO₄": {"HSE06": ["+1"], "HISS": ["+1"], "TASK": ["+1"], "r²SCAN": ["+1"]}, "charge_states": [{"charge": "+1", "formation_energy_eV": {"HSE06": -4.8, "HISS": -5.55, "r²SCAN": -4.24}, "in_HSE06": {"net_spin_moment_mu_B": 0, "atoms": [{"atom": "K246", "bonds_angstrom": {"O129": 2.482, "O99": 2.524, "O118": 2.723, "O211": 2.813, "O195": 2.816, "O94": 2.921}, "iao_charge": 0.91}, {"atom": "Zn59", "bonds_angstrom": {"O119": 1.979, "O222": 2.01, "O117": 2.047, "O95": 2.063}, "bond_angles_degrees": [88.7, 90.9, 104.9, 110.9, 111.2, 147.2], "iao_charge": 1.53, "iao_charge_in_the_clean_stack": 1.54}, {"atom": "O90", "bonds_angstrom": {"Si155": 1.609, "In39": 2.184}, "bond_angles_degrees": [97.6], "iao_charge": -0.96, "iao_charge_in_the_clean_stack": -0.99}], "new_bonds_angstrom": {"O94–K246": 2.92, "O99–K246": 2.52, "O118–K246": 2.72, "O129–K246": 2.48, "O195–K246": 2.82, "O211–K246": 2.81}, "broken_bonds_angstrom": {"Zn59–O90": 2.48}, "largest_move_of_a_host_atom_angstrom": {"within 5 Å": 0.37, "beyond": 0.32}, "included_correction_for_periodic_images_eV": 0.15, "near_atoms_angstrom": {"K246": [0.0, 0.0, 0.0], "O129": [-1.01, -1.47, -1.73], "O99": [0.18, 2.45, 0.57], "O118": [2.38, 1.02, 0.84], "O211": [-1.89, 0.37, 2.05], "O195": [-2.01, -1.88, 0.59], "O94": [2.13, -1.84, 0.8], "Si153": [2.58, -0.46, 1.61], "Si141": [-2.38, -1.86, -0.99], "O213": [1.54, -0.45, 2.82], "Si152": [1.69, 2.5, 1.22], "Si156": [-2.41, -1.12, 2.0], "O113": [1.38, -1.56, -2.65], "Si150": [-0.18, -1.53, -3.1], "Si154": [-1.04, 3.49, 0.29], "O216": [-3.45, -0.7, -1.21], "O93": [-1.46, 3.34, -1.27], "O222": [1.51, 2.55, 2.82], "O90": [4.02, 3.56, 2.54], "Zn59": [2.18, 3.88, 4.17], "O95": [0.28, 4.68, 4.25], "Si155": [5.34, 3.06, 1.77], "O119": [2.39, 2.45, 5.52], "In39": [4.64, -5.37, 2.86], "O117": [3.59, 5.28, 4.65]}}, "change of HSE06's formation energy in a cell of twice the area, eV": 0.05, "higher_forms_without_the_electronic_search": {"r²SCAN": [{"eV_higher": 2.03, "net_spin_moment_mu_B": 0, "new_bonds_angstrom": {"Ga6–O213": 2.05, "Zn42–O204": 2.04, "Zn55–O189": 2.05, "Zn59–O181": 2.01, "Zn59–K246": 2.83, "O71–K246": 3.06, "O90–K246": 2.54, "O95–K246": 2.51, "O117–K246": 3.07, "O124–K246": 2.62, "O180–K246": 3.1, "O198–K246": 2.84, "O217–K246": 2.53, "O222–K246": 2.44}, "broken_bonds_angstrom": {"Ga17–O181": 2.77, "Zn42–O71": 3.12, "Zn59–O90": 3.6, "Zn59–O222": 3.52}}, {"eV_higher": 2.09, "net_spin_moment_mu_B": 0, "new_bonds_angstrom": {"In23–O185": 2.38, "Zn42–O204": 2.01, "Zn59–O133": 2.12, "Zn59–K246": 2.89, "O71–K246": 2.99, "O90–K246": 2.78, "O95–K246": 2.43, "O117–K246": 2.99, "O124–K246": 2.73, "O180–K246": 3.05, "O198–K246": 2.68, "O217–K246": 2.65, "O222–K246": 2.55}, "broken_bonds_angstrom": {"In34–O185": 2.59, "Zn42–O71": 2.93, "Zn59–O95": 3.82}}]}}], "charges_tried_and_not_held": {"HSE06": {"0": "an electron lay in the stack's own empty states, wholly or in part"}, "r²SCAN": {"0": "an electron lay in the stack's own empty states, wholly or in part"}}, "agreement_of_the_functionals": {"formation_energies_of_one_sign": "1 of 1"}, "run_times": ["r²SCAN relaxation in our DFT code (245 atoms): 102 s on 16 vCPUs (AMD EPYC).", "search of the defect's forms with the learned potential PET-MAD, 2 runs (246 atoms): 405 to 722 s each on 16 vCPUs (AMD EPYC, Intel Xeon).", "r²SCAN single point with a search for lower states in our DFT code (245 atoms): 126 s on 16 vCPUs (AMD EPYC).", "r²SCAN rough single points on the proposed forms in our DFT code, 4 runs (246 atoms): 75 to 154 s each on 16 vCPUs (AMD EPYC 9755, Intel Xeon 6975P-C).", "r²SCAN relaxation in our DFT code, 9 runs (245 to 246 atoms): 12 to 26 s each on one H100.", "relaxations with a learned potential, and not DFT, 2 runs (246 atoms): 11 to 19 s each on one shared H100.", "r²SCAN single point with a search for lower states in our DFT code (246 atoms): 13 s on one H100.", "HSE06 relaxation in our DFT code (245 atoms): 22 s on one H200.", "HSE06 single point with a search for lower states in our DFT code (245 atoms): 39 s on one H200.", "HSE06 relaxation in our DFT code, 4 runs (246 to 491 atoms): 19 to 48 s each on one H100.", "HSE06 single point with a search for lower states in our DFT code (246 atoms): 38 s on one H100.", "HISS single point with a search for lower states in our DFT code (246 atoms): 54 s on one H100.", "HISS single point with a search for lower states in our DFT code (245 atoms): 61 s on one H200.", "TASK single point with a search for lower states in our DFT code (246 atoms): 13 s on one H100.", "TASK single point with a search for lower states in our DFT code (245 atoms): 119 s on 16 vCPUs (AMD EPYC)."]}